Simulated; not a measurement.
{"material": "amorphous SiO₂/largely crystalline HfO₂ with an oxide layer of Li, at 3.6×10¹⁴ cations/cm²", "family": "thinner and thicker dipole layers between amorphous silica and largely crystalline hafnia", "design": {"dopant": "Li", "codopant": null, "share": 50, "cations": 4}, "added_cations_1e14_per_cm2": {"Li": 3.63}, "method": "Learned potentials made this structure. NEP89 quenched the two films, and PET-MAD relaxed them, and then, with every mass set to 25 u, melted the middle of the stack at 5000 K, held it at 3200 K for 4.5 ps, cooled it to 1400 K in 9 ps and then to 100 K, and relaxed it. r²SCAN at 500 eV (PAW, Γ point, dipole correction) then relaxed it for up to 12 steps, towards 0.12 eV/Å. Atoms tagged 0 stayed where the potentials put them, and those tagged 2 moved as one body. The undoped stacks' and crystalline oxides' values were calculated beforehand in the DFT code, with the same PAW files. A threshold shift is the vacuum step of a blank, which is the same stack with a layer of HfO₂, less this stack's. The blank's layer has as many cations as this one. What HSE06 adds to the blank is taken from a blank with eight. No cell was tested for whether bonds still join the silica to the hafnia.", "check_against_measurements": "At this dose the method failed its check. With La, Al and Y, mean shifts from the blank were 0.165 V off, where predicting no shift gives 0.166, though the three came out in the measured order. From the stack with no layer, which wasn't the check's zero, they were 0.05 V off. The measured values were interpolated or scaled from other doses, and the other elements and quantities are unchecked at this one. No measured shift was compared for Li.", "limits": "There is no silicon channel, gate metal or fixed charge, and the layer was put at the interface by hand. The potentials have no explicit long-range electrostatics. PET-MAD's energies favour large dipoles more than r²SCAN's do, so it probably exaggerates differences between layers. The slab's free faces can set its gap. The melt's height is fixed by an assumed volume for each oxide, which the added thickness mostly repeats.", "note": "This is one small glass. Its step scatters from glass to glass by 0.6 to 1.2 V, depending on the layer, so only the mean of many is a prediction. A state's shares are as the DFT code divides it among the atoms, and another division would give other shares.", "zero_of_the_shifts": "The blank only adds HfO₂ to HfO₂, which should shift nothing, yet its vacuum step lies 0.21 ± 0.05 V from that of the stack with no layer, for an unknown cause. So the zero of these shifts is unsure by about that much, and those from the blank were mostly more negative than the measured ones.", "threshold_shift_of_all_cells_V": {"mean": -0.721, "standard_error": 0.085, "cells": 127, "mean_from_the_stack_with_no_layer": -0.509}, "r2SCAN": {"vacuum_step_hafnia_less_silica_eV": -1.008, "slab_gap_eV": 4.078, "highest_filled_state_shares": {"O": 0.95, "Si": 0.0, "Hf": 0.05, "Li": 0.0}, "lowest_empty_state_shares": {"O": 0.4, "Si": 0.01, "Hf": 0.58, "Li": 0.01}, "threshold_shift_V": -0.221, "largest_force_left_eV_per_angstrom": 0.083, "dopants": {"Li": {"effective_coordination_number": 3.15, "oxygen_bond_angstrom": 1.969, "share_of_its_oxygens_on_Si": 0.67, "share_of_its_oxygens_on_Hf": 0.92}}, "Si_O_Si_bridges": 42, "oxygens_on_one_Si": 13, "O_O_bonds": 0}, "structure_from_the_learned_potentials": {"cell_angstrom": [10.5, 10.5, 27.0], "elements": "O Si Si O O O Si O O O O Si O Si Si O Si Si O O O Si Si O O O O O O O O O Si O O O Si Si O O O Si O O O O Si O Si O Si O O O O Si O O Si Si O O Si Si O O Si O Si O O O Hf O O Hf O O Hf O O O Hf Hf Hf O O Hf O O Hf O O Hf O O O Hf O O O O O O Hf Hf O O O O O O O O O O O Hf Hf O O O O O O Hf Hf O O Hf O O Hf Hf Hf O O O O Hf O Hf Hf Hf O Li Li Li Li O", "tags": "110111100111101011111011101101111001010000000011000001100111110010010000122122112221122122111222111111122111211212221221112122122211222221111221111111", "positions_angstrom": [[1.656, 2.696, 9.627], [1.646, 8.125, 9.488], [0.545, 3.571, 8.88], [0.994, 2.58, 12.189], [10.489, 4.554, 10.063], [8.201, 4.155, 12.188], [4.109, 4.567, 12.556], [4.433, 6.752, 5.293], [5.133, 9.379, 5.789], [5.783, 9.671, 10.588], [4.856, 5.485, 9.508], [10.04, 6.048, 10.562], [10.187, 10.092, 12.848], [8.955, 9.348, 6.929], [5.925, 9.787, 12.22], [5.259, 4.156, 5.349], [9.599, 6.947, 13.449], [8.795, 9.461, 12.218], [2.494, 10.351, 15.904], [5.032, 1.591, 10.183], [8.663, 6.394, 9.773], [8.358, 6.497, 8.183], [4.718, 1.857, 11.841], [5.634, 4.952, 12.01], [2.937, 4.413, 11.381], [4.256, 7.725, 7.73], [0.412, 7.306, 10.102], [10.042, 6.0, 12.18], [6.817, 6.023, 8.107], [6.291, 2.437, 12.001], [8.518, 7.99, 12.813], [7.438, 10.273, 12.584], [5.927, 0.453, 9.505], [9.848, 2.943, 7.905], [9.446, 10.3, 8.143], [5.38, 0.554, 15.776], [4.066, 5.213, 5.727], [2.15, 3.011, 11.155], [5.896, 3.523, 7.759], [5.955, 1.586, 5.834], [10.474, 4.151, 5.616], [6.244, 3.152, 6.213], [1.408, 8.662, 7.966], [2.59, 8.597, 5.726], [10.284, 9.016, 6.004], [8.441, 7.936, 7.503], [6.783, 3.868, 11.518], [8.897, 9.375, 10.6], [6.064, 0.06, 6.447], [7.864, 3.404, 6.027], [1.165, 8.214, 6.433], [2.559, 4.74, 5.279], [1.379, 4.453, 7.782], [7.508, 0.848, 9.496], [3.049, 1.642, 11.361], [1.242, 4.994, 6.231], [0.971, 6.608, 6.262], [2.732, 6.901, 9.495], [9.765, 2.182, 15.452], [8.995, 0.212, 9.644], [4.886, 0.477, 12.758], [7.025, 4.04, 9.946], [9.262, 3.897, 6.691], [3.867, 6.323, 8.52], [0.339, 7.7, 14.059], [5.434, 0.229, 7.947], [4.122, 8.143, 6.132], [1.858, 9.416, 10.451], [6.134, 4.733, 8.82], [9.126, 5.378, 7.333], [7.634, 10.082, 6.29], [3.843, 5.244, 7.326], [5.445, 9.937, 17.533], [5.452, 7.386, 19.904], [5.451, 10.11, 19.711], [1.927, 1.153, 17.33], [8.951, 7.386, 19.903], [7.203, 4.9, 21.665], [1.237, 0.403, 11.605], [7.29, 3.636, 17.672], [8.954, 10.109, 19.711], [0.201, 2.459, 21.715], [8.951, 3.607, 21.292], [8.841, 4.879, 17.671], [8.373, 4.168, 14.16], [3.7, 4.9, 21.666], [8.95, 2.135, 19.903], [3.742, 6.819, 15.277], [3.701, 7.708, 21.718], [7.201, 2.458, 21.721], [8.85, 10.26, 17.455], [9.554, 3.747, 16.046], [2.157, 0.173, 13.39], [8.953, 8.856, 21.294], [0.202, 7.708, 21.717], [0.202, 10.151, 21.668], [8.777, 6.083, 14.555], [1.973, 4.979, 17.557], [5.346, 8.633, 13.184], [9.438, 2.502, 13.894], [7.257, 9.012, 17.266], [7.358, 6.17, 17.964], [10.086, 9.433, 16.166], [0.2, 4.901, 21.666], [1.952, 3.606, 21.292], [4.007, 9.933, 14.58], [1.985, 3.1, 17.193], [4.845, 3.302, 16.88], [7.201, 10.149, 21.668], [5.526, 6.078, 15.903], [4.146, 3.012, 13.039], [8.953, 4.86, 19.708], [10.05, 1.121, 10.473], [1.952, 10.109, 19.711], [5.452, 4.86, 19.71], [5.452, 2.135, 19.905], [6.969, 0.899, 18.031], [5.452, 3.607, 21.292], [7.201, 6.271, 20.192], [2.195, 5.836, 15.829], [6.796, 3.423, 14.877], [3.785, 0.721, 18.101], [1.952, 2.135, 19.903], [0.71, 1.504, 15.485], [3.702, 2.459, 21.718], [3.701, 1.02, 20.194], [6.427, 2.226, 16.423], [7.202, 7.708, 21.72], [1.951, 4.86, 19.709], [1.952, 8.856, 21.293], [0.157, 5.777, 18.019], [3.742, 5.902, 18.063], [0.201, 6.27, 20.191], [5.452, 8.857, 21.294], [0.2, 1.02, 20.193], [1.951, 7.387, 19.901], [3.701, 10.15, 21.669], [4.613, 8.623, 16.175], [2.772, 8.36, 14.392], [0.927, 9.478, 14.684], [0.1, 0.864, 18.11], [7.201, 1.021, 20.194], [3.701, 6.271, 20.192], [5.549, 4.972, 17.551], [8.551, 1.317, 16.107], [6.857, 7.408, 16.418], [1.766, 2.08, 13.964], [5.454, 6.832, 12.692], [9.619, 2.626, 11.911], [3.888, 5.83, 13.501]]}, "structure_after_r2SCAN": {"cell_angstrom": [10.5, 10.5, 27.0], "elements": "O Si Si O O O Si O O O O Si O Si Si O Si Si O O O Si Si O O O O O O O O O Si O O O Si Si O O O Si O O O O Si O Si O Si O O O O Si O O Si Si O O Si Si O O Si O Si O O O Hf O O Hf O O Hf O O O Hf Hf Hf O O Hf O O Hf O O Hf O O O Hf O O O O O O Hf Hf O O O O O O O O O O O Hf Hf O O O O O O Hf Hf O O Hf O O Hf Hf Hf O O O O Hf O Hf Hf Hf O Li Li Li Li O", "tags": "110111100111101011111011101101111001010000000011000001100111110010010000122122112221122122111222111111122111211212221221112122122211222221111221111111", "positions_angstrom": [[1.585, 2.61, 9.615], [1.623, 8.075, 9.476], [0.545, 3.571, 8.88], [0.963, 2.441, 12.214], [10.487, 4.528, 10.051], [8.184, 3.922, 12.167], [4.072, 4.38, 12.509], [4.433, 6.752, 5.293], [5.133, 9.379, 5.789], [5.743, 9.581, 10.543], [4.863, 5.498, 9.512], [10.009, 5.999, 10.549], [10.136, 9.824, 12.823], [8.955, 9.348, 6.929], [5.858, 9.634, 12.181], [5.259, 4.156, 5.349], [9.452, 6.7, 13.445], [8.72, 9.25, 12.191], [2.362, 9.959, 15.887], [4.96, 1.504, 10.164], [8.635, 6.364, 9.773], [8.358, 6.497, 8.183], [4.657, 1.7, 11.827], [5.606, 4.772, 12.004], [2.936, 4.228, 11.314], [4.256, 7.725, 7.73], [0.389, 7.249, 10.081], [9.978, 5.857, 12.146], [6.817, 6.023, 8.107], [6.246, 2.27, 11.97], [8.418, 7.778, 12.775], [7.375, 10.073, 12.583], [5.899, 0.39, 9.507], [9.848, 2.943, 7.905], [9.446, 10.3, 8.143], [5.227, 0.159, 15.714], [4.066, 5.213, 5.727], [2.099, 2.85, 11.144], [5.896, 3.523, 7.759], [5.955, 1.586, 5.834], [10.474, 4.151, 5.616], [6.244, 3.152, 6.213], [1.408, 8.662, 7.966], [2.59, 8.597, 5.726], [10.284, 9.016, 6.004], [8.441, 7.936, 7.503], [6.757, 3.699, 11.49], [8.822, 9.242, 10.565], [6.064, 0.06, 6.447], [7.864, 3.404, 6.027], [1.165, 8.214, 6.433], [2.559, 4.74, 5.279], [1.379, 4.453, 7.782], [7.481, 0.781, 9.523], [2.98, 1.466, 11.344], [1.242, 4.994, 6.231], [0.971, 6.608, 6.262], [2.713, 6.862, 9.482], [9.592, 1.75, 15.359], [8.954, 0.113, 9.661], [4.826, 0.312, 12.727], [7.0, 3.989, 9.937], [9.262, 3.897, 6.691], [3.867, 6.323, 8.52], [0.18, 7.403, 14.124], [5.434, 0.229, 7.947], [4.122, 8.143, 6.132], [1.851, 9.328, 10.465], [6.134, 4.733, 8.82], [9.126, 5.378, 7.333], [7.634, 10.082, 6.29], [3.843, 5.244, 7.326], [5.284, 9.524, 17.468], [5.266, 6.885, 19.846], [5.265, 9.609, 19.653], [1.759, 0.736, 17.304], [8.765, 6.885, 19.845], [7.017, 4.399, 21.608], [1.184, 0.249, 11.642], [7.116, 3.18, 17.626], [8.768, 9.608, 19.653], [0.015, 1.958, 21.658], [8.765, 3.106, 21.234], [8.652, 4.426, 17.631], [8.273, 3.83, 14.143], [3.514, 4.4, 21.608], [8.764, 1.634, 19.845], [3.558, 6.492, 15.243], [3.515, 7.208, 21.66], [7.015, 1.957, 21.663], [8.678, 9.833, 17.392], [9.418, 3.31, 15.994], [2.114, -0.049, 13.402], [8.767, 8.355, 21.236], [0.016, 7.207, 21.659], [0.016, 9.65, 21.61], [8.604, 5.776, 14.479], [1.785, 4.554, 17.482], [5.243, 8.446, 13.078], [9.298, 2.129, 13.81], [7.091, 8.582, 17.203], [7.173, 5.713, 17.902], [9.95, 9.06, 16.137], [0.014, 4.4, 21.608], [1.766, 3.105, 21.234], [3.87, 9.613, 14.487], [1.819, 2.677, 17.094], [4.685, 2.863, 16.765], [7.015, 9.648, 21.61], [5.315, 5.674, 15.871], [4.1, 2.839, 13.015], [8.767, 4.359, 19.65], [10.003, 0.981, 10.533], [1.766, 9.608, 19.653], [5.266, 4.359, 19.652], [5.266, 1.634, 19.847], [6.795, 0.469, 17.962], [5.266, 3.106, 21.235], [7.015, 5.77, 20.134], [2.033, 5.446, 15.77], [6.697, 3.083, 14.842], [3.611, 0.277, 18.054], [1.766, 1.634, 19.845], [0.528, 1.05, 15.411], [3.516, 1.958, 21.66], [3.515, 0.519, 20.136], [6.285, 1.812, 16.331], [7.016, 7.207, 21.662], [1.765, 4.359, 19.651], [1.766, 8.355, 21.235], [-0.032, 5.318, 17.97], [3.556, 5.422, 18.02], [0.015, 5.769, 20.133], [5.266, 8.356, 21.236], [0.014, 0.519, 20.135], [1.765, 6.886, 19.843], [3.515, 9.649, 21.611], [4.457, 8.239, 16.104], [2.637, 8.045, 14.296], [0.798, 9.196, 14.665], [-0.085, 0.441, 18.062], [7.015, 0.52, 20.136], [3.515, 5.77, 20.134], [5.36, 4.524, 17.484], [8.376, 0.885, 16.006], [6.687, 6.97, 16.362], [1.671, 1.864, 14.017], [5.337, 6.663, 12.585], [9.577, 2.44, 11.883], [3.799, 5.644, 13.426]]}, "run_times": ["melt and quench of 2 cells with the learned potential PET-MAD, 64 runs (150 atoms): 2,123 to 4,184 s each on 4 vCPUs (AMD EPYC, Intel Xeon).", "r²SCAN relaxation, 127 runs (150 atoms): 63 to 584 s each on 16 vCPUs (AMD EPYC, Intel Xeon).", "HSE06 single point, 4 runs (150 atoms): 293 to 664 s each on 16 vCPUs (AMD EPYC)."]}